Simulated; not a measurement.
{"step": "CHCCHCHCHCHO* + O* → CHCCHCCHCHO* + OH*", "face": "Ru(0001)", "about": "Part of a network of reactions for the thermal atomic layer deposition of Ru on itself. The slab was cut from the crystal at rev-vdW-DF2's lattice (a = 2.711, c = 4.276 Å), and is 6.4 Å thick, with its lowest 50% of atoms held. In rev-vdW-DF2's tests of this slab with Cl, CO and an adatom, a finer k-mesh than the energies' moved an energy of adsorption by up to 0.01 eV (0.5%), a wider cell (where the site was the same) by 0.01 eV (0.6%), and more held layers by 0.07 eV (3.3%), where the percentages are of those energies' mean size.", "method": "Plane-wave PAW DFT in our DFT code. rev-vdW-DF2 made the structures and vibrations, from starts that learned potentials proposed, and r²SCAN+rVV10, optB88-vdW and RPBE are single points on those structures. optB88-vdW is close kin to rev-vdW-DF2, so their agreement shows little, and RPBE has no dispersion, so it binds large fragments too weakly. A star marks what is adsorbed. Each fragment is alone in its cell on a clean face, where a film that grows is crowded and rough. Energies are electronic, with no zero-point energy unless they say so. The slab is Ru64, with its lowest 32 atoms held, in a cell of 1.02 nm² by 22.5 Å, with a dipole correction. Its k-mesh is 2×2 shifted for structures and 3×3 shifted for energies, which are extrapolated from a Gaussian smearing of 0.2 eV. Each energy had a search for lower electronic states. rev-vdW-DF2's also tested for a magnet, and the other methods have spin only where it found one. Wavenumbers are with the slab held still, so by the reduced mass the stretch of a bond to one of its atoms is too low, by up to about half where that atom is much the lighter. Reactants and products are each at their lowest found, and apart, from runs that aren't among those timed here. Atoms count as bonded within 1.22 times the sum of their covalent radii plus 0.1 Å, and hollows of different stacking aren't told apart.", "search": "The learned potential PET-MAD began 18 scans and 40 guesses with the bonds half made, and refined the lowest, which it also tried at 24 other places. Another learned potential climbed from 32 copies of the lowest tops. DFT tried 3 of the lowest paths, and a lower one may exist. Moves between sites and conformers are taken to be faster than the step. One calculator jumped between all these structures, which is the likely cause of any warning on its trajectory's energy.", "known_errors": ["Against 15 barriers of small molecules on Ru, Rh, Ir and NiAl, derived from measurements (three are those of functionals that match molecular beams, one of them RPBE), the mean absolute error was 0.41 eV (46% of the mean size) in rev-vdW-DF2, 0.50 (55%) in r²SCAN+rVV10, 0.35 (39%) in optB88-vdW and 0.16 (18%) in RPBE. On average rev-vdW-DF2 put the 7 from the gas 0.56 eV (77%) too low, the 5 splittings on the surface 0.29 eV (31%) too low and the 3 recombinations 0.28 eV (22%) too high. In rev-vdW-DF2, 29 differences between them of over 0.2 eV (0.87 on average) were 58% off, and 86% had the right sign. So rev-vdW-DF2 missed our pass mark (0.2 eV and 25%, with differences under 50% off and 85% right in sign). RPBE met it. Trends between faces are barely tested. No measured case had a halogen, a precursor or a large ligand, or was on Mo or a silicide.", "A random 162 steps were searched again on PET-MAD alone, about three times as hard and from another seed. In rev-vdW-DF2 its top was over 0.1 eV lower (about 14% of a typical barrier) in 24, and that much higher in 11. Only 10 of the lower ones were converged saddles that lead to the products, and those were at most 0.5 eV lower.", "As a test of the program alone, VASP made r²SCAN+rVV10 single points on the same structures for 1099 steps of smaller fragments without spin. Its barriers differed from our DFT code's by a mean 0.004 eV (0.6% of their mean size), and by at most 0.03."], "outcome": "The top is a saddle that was converged on DFT's forces, with a negative curvature along its mode. DFT relaxations from its two sides gave the structures before and after it. Those could stop at 0.05 eV/Å, so either may be a shelf and no true minimum.", "top_above_the_reactants_eV": {"rev-vdW-DF2": 1.52, "r²SCAN+rVV10": 1.64, "optB88-vdW": 1.56, "RPBE": 1.56, "range": "0.12 eV, 8% of their mean size (0.12 eV without RPBE)"}, "reaction_energy_eV": {"rev-vdW-DF2": 0.39, "r²SCAN+rVV10": 0.4, "optB88-vdW": 0.45, "RPBE": 0.41, "range": "0.06 eV, 15% of their mean size (0.06 eV without RPBE)", "signs": "agree"}, "rates": {"about": "By transition-state theory, at kT/h over the highest in free energy of the top and the two sides, with no tunnelling, diffusion or count of equivalent paths. Where two fragments meet, a constant is per site, and is to be multiplied by both coverages. The adsorbate's atoms vibrate harmonically on a rigid slab, with imaginary modes and those under 50 cm⁻¹ raised to that, which understates the entropy of what is loosely bound.", "°C": [200, 300, 400], "forward": {"rev-vdW-DF2_zero_point_change_to_the_top_eV": -0.15, "rev-vdW-DF2_prefactor_over_the_top_at_300_°C_per_s": "1.1e+13", "log10_rate_constant_per_s": {"rev-vdW-DF2": [-1.7, 1.0, 2.8], "r²SCAN+rVV10": [-2.9, -0.1, 1.9], "optB88-vdW": [-2.1, 0.6, 2.5], "RPBE": [-2.1, 0.6, 2.5], "range": [1.2, 1.1, 0.9], "range_without_RPBE": [1.2, 1.1, 0.9]}}, "backward": {"rev-vdW-DF2_zero_point_change_to_the_top_eV": -0.09, "rev-vdW-DF2_prefactor_over_the_top_at_300_°C_per_s": "6.2e+12", "log10_rate_constant_per_s": {"rev-vdW-DF2": [1.7, 3.6, 5.0], "r²SCAN+rVV10": [0.5, 2.7, 4.2], "optB88-vdW": [1.9, 3.8, 5.2], "RPBE": [1.5, 3.5, 4.9], "range": [1.4, 1.1, 1.0], "range_without_RPBE": [1.4, 1.1, 1.0]}}}, "in_rev-vdW-DF2": {"apart": {"CHCCHCHCHCHO*": "C to 3 Ru (×2); C to 1 Ru (×3); C to 2 Ru; H to 1 Ru; O to 1 Ru", "O*": "O to 3 Ru", "CHCCHCCHCHO*": "C to 2 Ru (×2); C to 1 Ru (×2); C to 3 Ru (×2); H to 1 Ru; O to 1 Ru", "OH*": "O to 3 Ru"}, "along_the_path": {"before": {"eV_against_the_top_on_the_structures_mesh": -1.17, "parting_C6–H7_Å": 1.11, "forming_H7–O13_Å": 2.31, "bonded": "C to 3 Ru (×2); C to 1 Ru (×4); O to 1 Ru; O to 3 Ru"}, "top": {"eV_against_the_top_on_the_structures_mesh": 0.0, "parting_C6–H7_Å": 1.54, "forming_H7–O13_Å": 1.31, "bonded": "C to 3 Ru (×2); C to 1 Ru (×3); C to 2 Ru; H to 1 Ru; O to 1 Ru; O to 3 Ru"}, "after": {"eV_against_the_top_on_the_structures_mesh": -0.98, "parting_C6–H7_Å": 2.95, "forming_H7–O13_Å": 0.98, "bonded": "C to 3 Ru (×3); C to 1 Ru (×3); O to 1 Ru; O to 3 Ru"}}, "at_the_top": {"bonds_to_the_slab_Å": {"C1–Ru(s)": [2.1, 2.21, 2.35], "C3–Ru(s)": [2.02, 2.29, 2.45], "C4–Ru(s)": [2.24], "C6–Ru(s)": [2.19, 2.42], "H7–Ru(s)": [1.88], "C8–Ru(s)": [2.23], "C10–Ru(s)": [2.53], "O12–Ru(s)": [2.04], "O13–Ru(s)": [2.1, 2.11, 2.12]}, "own_bonds_Å": {"C1–C3": 1.4, "C3–C4": 1.42, "C4–C6": 1.44, "C6–C8": 1.45, "C8–C10": 1.43, "C10–O12": 1.31}, "bader_charge_e": -1.86, "bader_charges_e": {"C1": -0.34, "C3": -0.32, "C4": -0.05, "C6": -0.29, "C8": -0.12, "C10": 0.62, "O12": -1.05, "O13": -0.92}, "work_function_eV": {"clean": 5.3, "with_it": 4.57}, "d_band_centre_of_the_bonded_atoms_when_clean_eV": -1.46, "largest_move_of_a_slab_atom_Å": 0.09, "wavenumbers_cm-1": "1654i 122 136 204 229 249 283 295 300 323 382 404 414 431 433 482 499 535 704 717 763 810 839 903 951 967 994 1103 1139 1234 1282 1377 1382 1398 1464 2876 2999 3018 3025", "structure_Å": "C1 0.00 0.00 1.60; H2 -0.01 0.65 2.49; C3 0.47 -1.31 1.60; C4 0.59 -2.59 2.22; H5 -0.11 -2.90 3.00; C6 1.68 -3.45 1.82; H7 3.06 -2.77 1.85; C8 1.66 -4.84 2.23; H9 0.80 -5.22 2.79; C10 2.81 -5.69 2.17; H11 2.67 -6.74 2.52; O12 4.04 -5.26 2.04; O13 4.15 -2.18 1.42; Ru(s) -1.30 -0.60 0.06; Ru(s) 1.47 -0.52 0.03; Ru(s) 0.11 1.74 0.02; Ru(s) 0.10 -2.97 0.06; Ru(s) 2.78 -2.96 -0.01; Ru(s) 1.47 -5.31 0.06; Ru(s) 4.20 -5.33 0.01; Ru(s) 4.17 -0.57 0.05; Ru(s) 5.55 -2.94 0.05"}}, "run_times": ["a search for a fragment's poses with the learned potential PET-MAD (76 atoms): 225 s on 16 vCPUs (AMD EPYC).", "a search for a step's saddles with the learned potential PET-MAD (77 atoms): 1,225 s on 16 vCPUs (AMD EPYC).", "rev-vdW-DF2 search for a saddle and its ends in our DFT code, with the learned potential PET-MAD choosing the steps (77 atoms): 514 s on 16 vCPUs (AMD EPYC).", "rev-vdW-DF2 relaxation of a slab in our DFT code (64 atoms): 29 s on 16 vCPUs (AMD EPYC).", "rev-vdW-DF2 single point on a slab in our DFT code, with a search for lower electronic states, 3 runs (64 to 77 atoms): 16 to 310 s each on 16 vCPUs (AMD EPYC).", "r²SCAN+rVV10 single point on a slab in our DFT code, with a search for lower electronic states, 2 runs (64 to 77 atoms): 126 to 130 s each on 16 vCPUs (AMD EPYC).", "optB88-vdW single point on a slab in our DFT code, with a search for lower electronic states, 2 runs (64 to 77 atoms): 32 to 46 s each on 16 vCPUs (AMD EPYC).", "RPBE single point on a slab in our DFT code, with a search for lower electronic states, 2 runs (64 to 77 atoms): 24 to 44 s each on 16 vCPUs (AMD EPYC).", "searches for saddles and their ends with a learned potential, and not DFT (77 atoms): 14 s on one shared H100.", "rev-vdW-DF2 force constants of an adsorbate by finite differences in our DFT code, 3 runs (77 atoms): 294 to 348 s each on 16 vCPUs (AMD EPYC)."]}